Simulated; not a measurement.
{"formula": "Ba2Cu4Sb3As", "space_group": "P-4m2", "property": "plasma frequency and Fermi velocity", "method": {"name": "r²SCAN", "program": "The DFT code and BoltzTraP2 26.3.1", "known_error": "In our tests on 28 metals, its plasma frequencies missed the measured ones by 13% in the median and were mostly too high, most of all in the magnets Fe and FeSn, at 1.7 and 2.6 times the measured."}, "notes": ["BoltzTraP2 interpolated the bands from 594 irreducible k-points. The sums over the Fermi surface are at 300 K, without spin–orbit coupling. The plasma frequency is Drude's, unscreened. All electrons are taken to have one mean free path λ, which isn't calculated. Correlations that make electrons heavier are left out."], "structure": {"cell": {"a": 4.644, "c": 10.549}, "sites": [["Ba", "2g", 0, 0.5, 0.2486], ["Cu", "1a", 0, 0, 0], ["Cu", "1b", 0.5, 0.5, 0], ["Cu", "2g", 0, 0.5, 0.6165], ["Sb", "1c", 0.5, 0.5, 0.5], ["Sb", "2g", 0, 0.5, 0.8715], ["As", "1d", 0, 0, 0.5]], "relaxed_in": "r²SCAN", "starting_structure": "a calculated one from the Alexandria database"}, "values": {"plasma_frequency_eV": 4.29, "rms_fermi_velocity_1e5_m_per_s": 6.96, "resistivity_times_mean_free_path_1e-16_ohm_m2": 19.9, "lowest_plasma_frequency_eV": 2.25, "highest_plasma_frequency_eV": 5.01, "resistivity_times_mean_free_path_along_best_axis_1e-16_ohm_m2": 14.9, "resistivity_times_mean_free_path_along_worst_axis_1e-16_ohm_m2": 61.0}, "ground_state": {"method": "r²SCAN", "program": "dft", "energy_above_hull_meV_per_atom": 16, "magnetic_order": "none"}, "notes_on_the_results": {"notes": ["The plasma frequency is 5.01 eV in the ab plane and 2.25 along c, with a root mean square of 4.29. On their own k-mesh, these sums have 0.33 states per eV and atom at the Fermi level.", "The resistivity times λ is 14.9 × 10⁻¹⁶ Ω m² in the ab plane and 61.0 along c, with a harmonic mean of 19.9."]}, "run_times": {"this_property": ["r²SCAN single point with band energies (10 atoms, 196 k-points, bands at 40 k-points): 28 s on 4 vCPUs (AMD EPYC).", "r²SCAN single point with band energies, 6 runs (10 atoms, 196 k-points): from 16 s (bands at 105 k-points) to 40 s (bands at 320 k-points) on 16 vCPUs (AMD EPYC), summing to 3.3 min.", "BoltzTraP2, band interpolation and Boltzmann transport, 4 runs (10 atoms, 6 bands): from 5 s (40 irreducible k-points) to 8 s (594 irreducible k-points) on 4 vCPUs (AMD EPYC), summing to 26 s.", "Together these used 57 vCPU-minutes."]}}